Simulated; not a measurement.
{"series": "MoCp(CO)2(NO)* + O* → Mo(cyclo[CCHCHCHCH])(CO)2(NO)* + OH* (Cp is cyclopentadienyl, C5H5), on the clean faces of conductors", "what_changes": "the face", "about": "These values are gathered from the members' own records, and the series may have further members that aren't given here. A pair of members is compared in the methods that have both. The methods disagree on it if two put it in opposite orders, each by more than any stated margin, and it's otherwise too close to tell if one is within that margin. Signs are counted likewise. A percentage is null where the mean size is within the margin. Agreement between methods doesn't show that they're right.", "quantities": [{"quantity": "the reaction's energy, in eV", "methods_and_checks": ["Plane-wave PAW DFT. rev-vdW-DF2 made the structures and vibrations, from starts that learned potentials proposed, and r²SCAN+rVV10, optB88-vdW and RPBE are single points on those structures. optB88-vdW is close kin to rev-vdW-DF2, so their agreement shows little, and RPBE has no dispersion, so it binds large fragments too weakly. A star marks what is adsorbed. Each fragment is alone in its cell on a clean face, where a film that grows is crowded and rough. Energies are electronic, with no zero-point energy unless they say so. Against 9 binding energies of H, O and small molecules on Ru, Rh and Ir, derived from measurements, the mean absolute error was 0.33 eV (29% of the mean size) in rev-vdW-DF2, 0.49 (43%) in r²SCAN+rVV10, 0.33 (29%) in optB88-vdW and 0.29 (25%) in RPBE. In rev-vdW-DF2, all of them were too strong. RPBE's error is mostly that of NH₃ and two alkanes, which it binds too weakly or not at all. In rev-vdW-DF2, 7 differences between them of over 0.2 eV (0.61 on average) were 25% off, and 100% had the right sign. So rev-vdW-DF2 missed our pass mark (0.2 eV and 25%, with differences under 50% off and 85% right in sign). Trends between faces are barely tested. No measured case had a halogen, a precursor or a large ligand, or was on Mo or a compound. In all 26 whole reactions that were checked against tabulated enthalpies (of metal halides, carbonyls and RuO₄), all four methods put the way from the gaseous precursor to the film too far uphill, by a mean 1.6 to 1.9 eV a molecule (47% to 57% of the mean size). Their spread doesn't show this error, and how it's shared among the steps is unknown."], "members": [{"member": "Mo(110)", "note": "Mo(cyclo[CCHCHCHCH])(CO)2(NO)* has a ligand that touches its Mo only by another atom than the usual N, which is 3.19 Å away. Mo(cyclo[CCHCHCHCH])(CO)2(NO)* has a ring that lies on the slab, and holds its Mo by only one carbon, so it's well on the way to splitting.", "rev-vdW-DF2": 0.88, "r²SCAN+rVV10": 0.81, "optB88-vdW": 1.01, "RPBE": 1.5}, {"member": "Mo(111)", "note": "MoCp(CO)2(NO)* has a ring that lies on the slab, and holds its Mo by only one carbon, so it's well on the way to splitting.", "rev-vdW-DF2": 0.94, "r²SCAN+rVV10": 1.03, "optB88-vdW": 0.96, "RPBE": 0.68}, {"member": "Mo(321)", "note": "Mo(cyclo[CCHCHCHCH])(CO)2(NO)* has a ring that lies on the slab, and holds its Mo by only one carbon, so it's well on the way to splitting.", "rev-vdW-DF2": 0.23, "r²SCAN+rVV10": 0.16, "optB88-vdW": 0.39, "RPBE": 0.27}], "agreement": {"margin": 0.05, "all methods but RPBE": {"on_each_member's_sign": {"agree": 3, "disagree": 0}, "on_each_pair's_order": {"agree": 2, "disagree": 0, "too_close_to_tell": 1}}, "all methods": {"on_each_member's_sign": {"agree": 3, "disagree": 0}, "on_each_pair's_order": {"agree": 2, "disagree": 1}}, "r²SCAN+rVV10 against rev-vdW-DF2": {"on_each_member's_sign": {"agree": 3, "disagree": 0}, "on_each_pair's_order": {"agree": 3, "disagree": 0}, "mean_difference": -0.0167, "mean_absolute_difference_as_percent_of_the_mean_size": 11.2, "mean_absolute_difference_in_changes_between_members_as_percent_of_their_mean_size": 22.5}, "optB88-vdW against rev-vdW-DF2": {"on_each_member's_sign": {"agree": 3, "disagree": 0}, "on_each_pair's_order": {"agree": 2, "disagree": 0, "too_close_to_tell": 1}, "mean_difference": 0.103, "mean_absolute_difference_as_percent_of_the_mean_size": 15.1, "mean_absolute_difference_in_changes_between_members_as_percent_of_their_mean_size": 19.7}, "RPBE against rev-vdW-DF2": {"on_each_member's_sign": {"agree": 3, "disagree": 0}, "on_each_pair's_order": {"agree": 2, "disagree": 1}, "mean_difference": 0.133, "mean_absolute_difference_as_percent_of_the_mean_size": 44.9, "mean_absolute_difference_in_changes_between_members_as_percent_of_their_mean_size": 123.9}}}, {"quantity": "the barrier, as the rise from the reactants to the highest of them, the top and the products, in eV", "methods_and_checks": ["Plane-wave PAW DFT. rev-vdW-DF2 made the structures and vibrations, from starts that learned potentials proposed, and r²SCAN+rVV10, optB88-vdW and RPBE are single points on those structures. optB88-vdW is close kin to rev-vdW-DF2, so their agreement shows little, and RPBE has no dispersion, so it binds large fragments too weakly. A star marks what is adsorbed. Each fragment is alone in its cell on a clean face, where a film that grows is crowded and rough. Energies are electronic, with no zero-point energy unless they say so. Against 15 barriers of small molecules on Ru, Rh, Ir and NiAl, derived from measurements (three are those of functionals that match molecular beams, one of them RPBE), the mean absolute error was 0.41 eV (46% of the mean size) in rev-vdW-DF2, 0.50 (55%) in r²SCAN+rVV10, 0.35 (39%) in optB88-vdW and 0.16 (18%) in RPBE. On average rev-vdW-DF2 put the 7 from the gas 0.56 eV (77%) too low, the 5 splittings on the surface 0.29 eV (31%) too low and the 3 recombinations 0.28 eV (22%) too high. In rev-vdW-DF2, 29 differences between them of over 0.2 eV (0.87 on average) were 58% off, and 86% had the right sign. So rev-vdW-DF2 missed our pass mark (0.2 eV and 25%, with differences under 50% off and 85% right in sign). RPBE met it. Trends between faces are barely tested. No measured case had a halogen, a precursor or a large ligand, or was on Mo or a silicide. In all 26 whole reactions that were checked against tabulated enthalpies (of metal halides, carbonyls and RuO₄), all four methods put the way from the gaseous precursor to the film too far uphill, by a mean 1.6 to 1.9 eV a molecule (47% to 57% of the mean size). Their spread doesn't show this error, and how it's shared among the steps is unknown."], "members": [{"member": "Mo(110)", "note": "Further bonds part past its top. Mo(cyclo[CCHCHCHCH])(CO)2(NO)* has a ligand that touches its Mo only by another atom than the usual N, which is 3.19 Å away. Mo(cyclo[CCHCHCHCH])(CO)2(NO)* has a ring that lies on the slab, and holds its Mo by only one carbon, so it's well on the way to splitting. ", "rev-vdW-DF2": 2.59, "r²SCAN+rVV10": 2.7, "optB88-vdW": 2.6, "RPBE": 2.67}, {"member": "Mo(111)", "note": "Further bonds part past its top. MoCp(CO)2(NO)* has a ring that lies on the slab, and holds its Mo by only one carbon, so it's well on the way to splitting.", "rev-vdW-DF2": 1.2, "r²SCAN+rVV10": 1.25, "optB88-vdW": 1.23, "RPBE": 1.0}, {"member": "Mo(321)", "note": "Mo(cyclo[CCHCHCHCH])(CO)2(NO)* has a ring that lies on the slab, and holds its Mo by only one carbon, so it's well on the way to splitting.", "rev-vdW-DF2": 2.01, "r²SCAN+rVV10": 2.11, "optB88-vdW": 2.12, "RPBE": 2.12}], "agreement": {"margin": 0.05, "all methods but RPBE": {"on_each_member's_sign": {"agree": 3, "disagree": 0}, "on_each_pair's_order": {"agree": 3, "disagree": 0}}, "all methods": {"on_each_member's_sign": {"agree": 3, "disagree": 0}, "on_each_pair's_order": {"agree": 3, "disagree": 0}}, "r²SCAN+rVV10 against rev-vdW-DF2": {"on_each_member's_sign": {"agree": 3, "disagree": 0}, "on_each_pair's_order": {"agree": 3, "disagree": 0}, "mean_difference": 0.0867, "mean_absolute_difference_as_percent_of_the_mean_size": 4.5, "mean_absolute_difference_in_changes_between_members_as_percent_of_their_mean_size": 4.3}, "optB88-vdW against rev-vdW-DF2": {"on_each_member's_sign": {"agree": 3, "disagree": 0}, "on_each_pair's_order": {"agree": 3, "disagree": 0}, "mean_difference": 0.05, "mean_absolute_difference_as_percent_of_the_mean_size": 2.6, "mean_absolute_difference_in_changes_between_members_as_percent_of_their_mean_size": 7.2}, "RPBE against rev-vdW-DF2": {"on_each_member's_sign": {"agree": 3, "disagree": 0}, "on_each_pair's_order": {"agree": 3, "disagree": 0}, "mean_difference": -0.00333, "mean_absolute_difference_as_percent_of_the_mean_size": 6.7, "mean_absolute_difference_in_changes_between_members_as_percent_of_their_mean_size": 22.3}}}]}